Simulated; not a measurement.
{"formula": "TiW", "space_group": "Fd-3m", "property": "magnetic moments under pressure", "method": {"name": "r²SCAN, from cells of slightly less and more volume with the shape and atoms relaxed, at 0 K", "program": "our DFT code", "known_error": "In our tests of r²SCAN on three strongly magnetic metals, the net moment's fall with pressure was within 12% of the measured one in two of them, but three times too small in YFe₂, and in 29 crystals whose d ln m/d ln V was 1 or more, another meta-GGA found no magnetic order in half, and typically differed by a factor of two in the rest."}, "notes": ["The values leave out spin–orbit coupling.", "The remaining notes are on the crystal's structure and ground state.", "r²SCAN can give a metal moments that are too large, or that the real one lacks, and can choose the wrong order."], "caution": "Some of these results are doubtful; see the notes after them.", "structure": {"origin_choice": 2, "cell": {"a": 6.366}, "sites": [["Ti", "8a", 0.125, 0.125, 0.125], ["W", "8b", 0.375, 0.375, 0.375]], "relaxed_in": "r²SCAN", "starting_structure": "an ordered model of a disordered alloy, made by putting other elements into a structure from the Materials Project or the Crystallography Open Database and relaxing it with the learned potential PET-OMat"}, "values": {"log_moment_slope_with_log_volume": 9.49, "hydrostatic_bulk_modulus_GPa": 181}, "ground_state": {"method": "r²SCAN", "program": "our DFT code", "energy_above_hull_meV_per_atom": 36, "magnetic_order": "ferromagnetic"}, "repeats": [{"of": "a calculation under pressure", "report": ["This is VASP's calculation of the response to pressure, in r²SCAN, after the crystal was relaxed again.", "Under pressure: with 2% less and more volume (steps of 0.02 in ln V), and the shape and atoms relaxed, in the same magnetic order, the pressure changes by +3.81 and −3.43 GPa, which is a bulk modulus of 181 GPa.", "The integral of the spin density's size, which is 0.50 μB per atom, changes by −17.84% when squeezed and by +18.89% when stretched, so d ln m/d ln V is 9.18. The net moment changes by −0.161 and +0.171 μB per formula unit.", "To allow for noise, this repeat takes a kink 1.5 times as large as a first run would. It may leave a strained cell's shape less fully relaxed."], "run_times": {"this_calculation": ["The learned potential PET-OMat, finite-difference Hessian to precondition DFT's relaxation, 4 runs (4 atoms): 1 to 9 s each on 4 vCPUs (AMD EPYC), summing to 12 s."]}}], "notes_on_the_results": {"notes": ["With 2% less and more volume (steps of 0.02 in ln V), and the shape and atoms relaxed, in the same magnetic order, the pressure changes by +3.82 and −3.42 GPa, which is a bulk modulus of 181 GPa.", "The integral of the spin density's size, which is 0.49 μB per atom, changes by −18.19% when squeezed and by +19.76% when stretched, so d ln m/d ln V is 9.49. The net moment changes by −0.160 and +0.175 μB per formula unit.", "Its elastic constants didn't settle whether the structure is mechanically stable, and these results are for it with its symmetry kept."]}, "run_times": {"this_property": ["Our DFT code, r²SCAN relaxation in a fixed cell, 3 runs (4 atoms, 15×15×15 k-mesh, spin-polarised, 1 step): 6 to 8 s each on 16 vCPUs (AMD EPYC), summing to 21 s."]}}